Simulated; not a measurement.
{"formula": "BaCrWO6", "space_group": "C2", "property": "magnetic ground state among collinear orders", "method": {"name": "r²SCAN+U (U = 1 eV on Cr and 3 eV on W)", "program": "dft", "known_error": "On oxides and halides with a U in our tests, it told rightly whether a magnet has a net moment or is an antiferromagnet in 158 of 184, missed measured ordered moments by 0.3 μB on average, and gave an order to 10 of 11 that really have none. Its competing phases and elements may have used one too. Put on one zero, their energies agreed within 0.13 meV per atom in nine of ten, but about one magnetic run in fifty ended in another state."}, "notes": ["The moments are spins alone, and a site's is that within a sphere whose radius is about 0.4 of its atom's shortest bond.", "A label such as O3 counts that element's sites, in the structure's order.", "The values with spin–orbit coupling rest on a further run, with no atom moved and the spins started along c. All the others leave it out.", "In our tests on oxides, the gap in r²SCAN with a U missed measured ones by 0.5 eV on average, and was about as often too wide as too narrow."], "caution": "Some of these results are doubtful; see the notes after them.", "structure": {"cell": {"a": 5.071, "b": 9.101, "c": 5.675, "beta": 91.91}, "sites": [["Ba", "2a", 0, 0, 0], ["Cr", "2b", 0, 0.3421, 0.5], ["W", "2b", 0, 0.6665, 0.5], ["O", "4c", 0.1067, 0.5013, 0.3127], ["O", "4c", 0.2029, 0.2045, 0.3014], ["O", "4c", 0.2052, 0.7966, 0.3066]], "relaxed_in": "r²SCAN+U (U = 1 eV on Cr and 3 eV on W)", "starting_structure": "a calculated one from the Alexandria database"}, "values": {"magnetic_order": "ferromagnetic", "kind_of_order_is_decided_in_this_method": false, "net_moment_μB_per_formula_unit": 2.0, "magnetisation_T": 0.18, "site_moments_μB": {"Cr": 1.72, "W": 0.04, "O3": -0.04}, "with_spin_orbit": {"sizes_of_spin_moments_μB": {"Cr": 1.72}, "net_spin_moment_μB_per_formula_unit": 2.0}, "without_it_on_the_same_k_points": {"sizes_of_spin_moments_μB": {"Cr": 1.72}, "net_spin_moment_μB_per_formula_unit": 2.0}, "list_of_orders": [{"order": "parallel spins", "energy_meV_per_magnetic_atom": 0}, {"order": "spins opposed in none of the Cr–Cr pairs at 5.07 Å, none at 5.21 Å and all at 5.68 Å", "energy_meV_per_magnetic_atom": 0.3}, {"order": "spins opposed in none of the Cr–Cr pairs at 5.07 Å, half at 5.21 Å and none at 5.68 Å", "energy_meV_per_magnetic_atom": 4.3}, {"order": "spins opposed in none of the Cr–Cr pairs at 5.07 Å, all at 5.21 Å and all at 5.68 Å", "energy_meV_per_magnetic_atom": 8.1}, {"order": "spins opposed in all of the Cr–Cr pairs at 5.07 Å, half at 5.21 Å and all at 5.68 Å", "energy_meV_per_magnetic_atom": 10.9}]}, "ground_state": {"method": "r²SCAN+U", "program": "dft", "energy_above_hull_meV_per_atom": 87}, "notes_on_the_results": {"notes": ["By their coarse meshes of k-points, the list's energies can be several meV off.", "The magnetic order is undecided, since the lowest states are too close to rank with confidence. One of them has opposed spins and no net moment, and the values are for another.", "This is the lowest state found from eight collinear starts. The list's distances and energies, per Cr, are from rougher runs with fewer k-points, on the structure relaxed from parallel spins. With the full k-points, and relaxed only where that promised a gain, the best other state lies 0.3 meV per Cr higher. In the rougher runs, an opposed order at +0.3 meV per Cr has a gap in r²SCAN+U that is 0.06 eV wider than parallel spins'. The list leaves out further states, from +8.5 up.", "The electrons with a U may settle in several states, and this is the lowest that a search found in this cell."]}}